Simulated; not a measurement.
{"formula": "Ni8RuRh2", "space_group": "C2/m", "property": "orbital make-up of the electronic states", "method": {"name": "r²SCAN, with Löwdin's projections of the states", "program": "our DFT code", "known_error": "In our tests on 61 crystals, our DFT code and VASP agreed within 0.05 eV on a centre and 1 point on a share nine times in ten, but another choice of orbitals often changes a share by 10 to 60% of itself, and typically moves a centre by 0.1 eV, or by 0.3 for an early metal's d and 0.7 for a metal's p."}, "notes": ["Our DFT code projects the states on free atoms' orbitals, made orthogonal by Löwdin's method, and our own script averages over energy, so counts and shares are approximate.", "A shell's centre is the mean energy of the middle 80% of its filled states, over all its element's atoms, and its marks are the means around their 10% and 90% points. Its count includes its share of the bonds, so a formally empty shell has one too.", "Energies are from the Fermi level, and states are counted down to −12 eV. A shell may have gaps between its marks, so its centre is a mean and needn't be a level. Weight in a distant band can pull a mark far out, and the centre too.", "Densities of states are of both spins, and are converged to about 5%, except beside narrow peaks and in dips. Those at the Fermi level are averaged over about 0.1 eV, so beside a steep edge they take in its tail.", "The rest of the states lies in shells that aren't named, such as most elements' outer s, or in no orbital, as between the atoms. Most metals' empty p shells aren't projected on, so their neighbours' counts and shares take in part of that weight.", "The remaining notes are on the crystal's structure and ground state.", "The ground state leaves out spin–orbit coupling, which is strong on Ru and Rh, and can change or remove the moments, and with them the order and any gap.", "r²SCAN can give a metal moments that are too large, or that the real one lacks, and can choose the wrong order."], "values": {"filled_shells": {"Ni 3d": {"electrons_per_atom": 8.8, "centre_eV": -2.24, "lower_mark_eV": -4.3, "upper_mark_eV": -0.6}, "Ru 4d": {"electrons_per_atom": 7.3, "centre_eV": -3.04, "lower_mark_eV": -5.4, "upper_mark_eV": -0.5}, "Rh 4d": {"electrons_per_atom": 8.3, "centre_eV": -3.12, "lower_mark_eV": -5.2, "upper_mark_eV": -0.7}}, "states_at_the_fermi_level_per_eV_per_atom": 1.0, "mean_states_per_eV_per_atom_in_ranges_from_the_fermi_level": {"−1.5 to 0 eV": 1.76, "−0.3 to 0 eV": 1.22, "0 to 0.3 eV": 0.83, "0 to 1.5 eV": 0.77}, "shares_at_the_fermi_level_percent": {"Ni 3d": 69, "Rh 4d": 14, "Ru 4d": 9, "the rest": 8}, "states_at_the_fermi_level_per_eV_per_atom_of_its_element": {"Ni 3d": 0.96, "Ru 4d": 0.96, "Rh 4d": 0.77}}, "structure": {"cell": {"a": 8.02, "b": 3.59, "c": 9.177, "beta": 105.04}, "sites": [["Ni", "4i", 0.0905, 0, 0.6311], ["Ni", "4i", 0.272, 0, 0.9099], ["Ni", "4i", 0.3697, 0, 0.5468], ["Ni", "4i", 0.4523, 0, 0.1831], ["Ru", "2a", 0, 0, 0], ["Rh", "4i", 0.1836, 0, 0.2782]], "relaxed_in": "r²SCAN", "starting_structure": "a calculated one from the Alexandria database"}, "ground_state": {"method": "r²SCAN", "program": "our DFT code", "energy_above_hull_meV_per_atom": 41, "magnetic_order": "ferromagnetic"}, "notes_on_the_results": {"notes": ["Within 1.5 eV of the Fermi level the density of states, per eV and atom and averaged over about 0.1 eV, is highest (2.51) at the lower end of that range. Within 1.5 eV of the Fermi level it is lowest (0.32) at the upper end of that range."]}, "run_times": {"this_property": ["Our DFT code, r²SCAN single point with density of states (11 atoms, 484 k-points, 3,200-point k-mesh for the density of states, spin-polarised): 99 s on 16 vCPUs (AMD EPYC)."]}}